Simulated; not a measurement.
{"formula": "MnNb2O6", "space_group": "C2/m", "property": "Bader charges", "method": {"name": "r²SCAN+U (U = 1.7 eV on Mn), with Bader's analysis of the density", "program": "our DFT code", "known_error": "In our tests on over 100 crystals, our DFT code's and VASP's mean charges of an element differed by 0.01 e in the median, and by about 0.3 e at most, in perchlorates, where our DFT code's match a calculation with all the electrons."}, "notes": ["Sites are numbered by element in the order of the structure's list, and are given only where an element's atoms differ by 0.05 e or more.", "A Bader charge is not an oxidation state: in a salt it's usually smaller, and in an alloy it also counts how the atoms share the space.", "Our own script averages the atoms' charges, and gives any maximum of the density on a bond between two like atoms of a non-metal or metalloid to those atoms.", "The remaining notes are on the crystal's structure and ground state.", "In our tests on oxides of divalent Mn or Ni, the gap in r²SCAN with a U was mostly too narrow, by up to 1.8 eV.", "r²SCAN+U can choose the wrong magnetic order, or give one to a crystal that really has none."], "values": {"mean_charges_e": {"Mn": 1.62, "Nb": 2.82, "O": -1.21}, "charges_of_unlike_sites_e": {"O1": -1.21, "O2": -1.25, "O3": -1.16}, "mean_basin_volumes_Å3": {"Mn": 10.7, "Nb": 9.5, "O": 14.2}}, "structure": {"cell": {"a": 9.902, "b": 3.768, "c": 6.8, "beta": 115.3}, "sites": [["Mn", "2a", 0, 0, 0], ["Nb", "4i", 0.1819, 0, 0.6422], ["O", "4i", 0.017, 0, 0.7036], ["O", "4i", 0.3027, 0, 0.4322], ["O", "4i", 0.3452, 0, 0.8992]], "relaxed_in": "r²SCAN+U (U = 1.7 eV on Mn)", "starting_structure": "a calculated one from the Open Quantum Materials Database"}, "ground_state": {"method": "r²SCAN+U", "program": "our DFT code", "energy_above_hull_meV_per_atom": 44, "magnetic_order": "antiferromagnetic"}, "notes_on_the_results": {"notes": ["The remaining notes are on the crystal's structure and ground state.", "The crystal lies 44 meV per atom above another structure of this formula, a measured one (COD 8103682) in space group Pbcn."]}, "run_times": {"this_property": ["Our DFT code, r²SCAN+U single point with Bader charges (18 atoms, 200 k-points, spin-polarised): 32 s on 16 vCPUs (AMD EPYC)."]}}